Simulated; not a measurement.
{"formula": "TlUWO6", "space_group": "Imma", "property": "band gap", "method": {"name": "HSE06, without phonons or spin–orbit coupling", "program": "dft", "known_error": "We have no test on such magnets, and in our tests on four magnetic dioxides of actinides HSE06 missed the measured gap by 0.3 eV on average."}, "notes": ["Whether the gap is direct is judged in the zone of the magnetic cell, which is twice as large as the crystal's primitive cell and folds its bands.", "Spin–orbit coupling, which is left out, may narrow this gap.", "In our tests on 202 insulators with thallium, it took 0.15 eV off the gap in the median, and up to 1.0.", "The remaining notes are on the crystal's structure and ground state.", "The ground state's moments on uranium are the spins alone, without the orbital moments that spin–orbit coupling brings. The real moments on uranium, and their order, may be quite different, or they may vanish.", "r²SCAN+U can choose the wrong magnetic order, or give one to a crystal that really has none."], "caution": "The crystal's structure or ground state is in some doubt; see the notes after the results.", "structure": {"cell": {"a": 7.372, "b": 7.77, "c": 10.918}, "sites": [["Tl", "4e", 0, 0.25, 0.6718], ["U", "4a", 0, 0, 0], ["W", "4c", 0.25, 0.25, 0.25], ["O", "4e", 0, 0.25, 0.2965], ["O", "4e", 0, 0.25, 0.9171], ["O", "16j", 0.2009, 0.0745, 0.1323]], "relaxed_in": "r²SCAN+U (U = 1 eV on uranium and 3 eV on W)", "starting_structure": "a calculated one from the Alexandria database"}, "values": {"band_gap_eV": 2.58, "gap_type": "direct", "least_direct_gap_eV": 2.58, "band_gap_with_spin_orbit_eV": null, "sizes_of_the_largest_moments_within_atomic_spheres_μB": {"U": 0.89}}, "ground_state": {"method": "r²SCAN+U", "program": "dft", "energy_above_hull_meV_per_atom": 48, "band_gap_eV": 1.62, "band_gap_with_spin_orbit_eV": 1.36, "magnetic_order": "antiferromagnetic"}, "notes_on_the_results": {"notes": ["HSE06 with spin–orbit coupling isn't set up here for magnets. The change that the coupling makes in r²SCAN+U would leave a gap of 2.32 eV, but what it does to this partly filled shell there needn't hold in HSE06.", "The remaining notes are on the crystal's structure and ground state.", "The ground state's band edges weren't searched for again with spin–orbit coupling, so its gap with that may be too wide."]}, "run_times": {"this_property": ["HSE06 single point with band energies, 2 runs (36 atoms, 18 k-points, bands at 7 k-points, spin-polarised): 14 to 17 min each on 32 vCPUs (Intel Xeon).", "PBEsol+U single point, 2 runs (36 atoms, 4 k-points, spin-polarised): 35 to 49 s each on 4 vCPUs (Intel Xeon).", "PBEsol+U search for the lowest filling of the orbitals (36 atoms, 4 k-points, spin-polarised, light settings): 2.5 min on 4 vCPUs (Intel Xeon).", "Together these used 17 vCPU-hours."]}}